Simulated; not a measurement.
{"material": "amorphous P₅Se₅₁S₄₄", "nominal_atomic_percent": {"P": 5.0, "S": 44.0, "Se": 51.0}, "how_its_cells_were_made": "A learned potential (a NEP) cooled 6 melts of about 100 atoms (starting temperature 1200 K) at 0.7 K/ps, under 0.3 GPa, and another, PET-MAD, annealed them. VASP, in r²SCAN+rVV10 without spin, then relaxed each glass's atoms and volume at 0 K. The melts were cooled under a load, which was chosen to bring six trial glasses near their measured densities. So fast a quench leaves more disorder than a real glass has, and the composition may really crystallise or unmix.", "cell": "Number 4 of 6. One cell's values scatter about the glass's.", "atoms_in_the_cell": {"P": 6, "S": 44, "Se": 51}, "structure": {"method": "A learned potential's quench, last relaxed in r²SCAN+rVV10 by our DFT code.", "cubic_cell_side_angstrom": 14.347, "positions_angstrom": {"P": [[7.84, 8.93, 11.26], [10.15, 2.3, 12.85], [12.98, 3.86, 4.93], [11.23, 4.35, 1.35], [10.03, 0.2, 5.44], [6.96, 6.24, 12.79]], "S": [[0.64, 4.55, 4.67], [7.54, 11.33, 9.53], [9.11, 3.05, 8.47], [4.86, 3.56, 6.84], [3.32, 4.02, 8.13], [8.91, 13.75, 7.04], [11.97, 10.39, 11.66], [6.08, 5.54, 0.21], [6.07, 7.86, 3.34], [10.59, 4.45, 8.68], [9.7, 12.05, 0.71], [6.41, 12.12, 14.17], [4.03, 5.11, 3.39], [8.67, 5.39, 12.41], [3.98, 13.46, 8.57], [0.74, 13.04, 10.82], [0.17, 11.22, 7.59], [11.38, 9.1, 4.14], [7.41, 3.94, 9.15], [2.24, 4.3, 11.2], [10.44, 5.19, 2.89], [5.44, 6.31, 11.29], [1.67, 12.94, 3.97], [4.26, 10.73, 2.55], [7.84, 11.19, 0.95], [11.97, 5.55, 14.1], [13.5, 9.75, 6.6], [6.66, 10.71, 11.28], [5.8, 0.01, 11.33], [1.69, 0.33, 5.08], [11.51, 3.34, 11.97], [10.69, 8.61, 0.06], [3.53, 11.51, 12.01], [4.94, 10.85, 4.41], [1.16, 9.17, 2.28], [7.8, 0.2, 11.22], [9.46, 9.07, 3.52], [5.33, 12.67, 7.21], [7.21, 8.3, 13.2], [12.07, 0.08, 6.08], [13.71, 9.98, 1.61], [12.05, 1.62, 7.47], [10.4, 0.22, 12.83], [10.42, 11.72, 11.13]], "Se": [[13.59, 13.8, 1.63], [2.4, 13.39, 12.26], [0.54, 7.04, 12.79], [12.61, 14.25, 12.48], [9.91, 13.89, 1.91], [8.05, 2.39, 11.94], [13.06, 12.57, 14.05], [10.63, 5.64, 6.8], [6.86, 7.33, 9.91], [3.79, 0.78, 5.53], [1.05, 6.05, 10.67], [4.59, 6.77, 4.67], [5.7, 3.6, 3.62], [3.23, 3.53, 0.46], [2.82, 10.16, 13.59], [10.85, 8.72, 8.83], [11.3, 12.7, 9.38], [13.26, 3.37, 1.58], [2.3, 10.71, 7.53], [4.95, 0.88, 9.42], [0.87, 2.76, 12.03], [10.16, 12.78, 4.03], [9.4, 7.55, 7.28], [8.27, 9.97, 5.26], [4.33, 2.0, 13.39], [6.05, 10.74, 7.99], [13.75, 2.88, 6.86], [5.37, 13.53, 1.21], [10.03, 11.9, 7.51], [4.63, 1.57, 3.43], [5.01, 8.67, 1.68], [0.96, 0.24, 9.27], [0.32, 6.73, 4.66], [2.5, 9.06, 9.26], [12.99, 8.22, 8.14], [9.61, 2.95, 0.64], [12.39, 7.43, 0.85], [2.4, 5.82, 7.23], [0.98, 7.0, 2.35], [1.61, 13.54, 1.86], [9.23, 1.99, 4.76], [12.56, 10.84, 3.29], [6.13, 1.25, 0.36], [6.51, 4.94, 7.36], [3.82, 7.5, 8.19], [3.9, 5.63, 14.02], [11.04, 8.49, 12.23], [13.99, 1.97, 10.18], [7.02, 11.74, 4.4], [0.77, 9.34, 12.67], [12.96, 2.04, 3.47]]}}, "density": {"method": "The volume that VASP's r²SCAN+rVV10 gave after the learned potential's quench.", "known_error": "It was about 4% under the measured density in 32 chalcogenide glasses and films.", "g_per_cm3": 3.16}, "thermal_conductivity": {"method": "Calculated by the harmonic theory of Allen and Feldman, in r²SCAN+rVV10 without spin, by our plane-wave PAW DFT code. That relaxed the cell's atoms again at its volume, to 0.003 eV/Å, and found its force constants by perturbation theory, at 300 eV and Γ. They were interpolated to 4×4×4 wavevectors, with the long-ranged forces of the Born charges. A mode's diffusivity sums its couplings to the others by the heat flux, and we gave that sum's delta function a Gaussian's standard deviation of 0.47 meV, which is four spacings of the lower half of the modes. The modes have Bose–Einstein statistics, and the structure is frozen at every temperature. Anharmonicity, the long free paths of sound waves, any electrons' heat and a film's interfaces are left out.", "known_error": "It usually reads low, and it failed its check on changes. For about 35 chalcogenide glasses and films at room temperature, it gave a median of about 0.75 of the measured value, and 0.6 to 1.15 for eight in ten. Most bulk selenides read about 0.7, as did Ge₂Sb₂Te₅, the best-measured film, while one laboratory's films and two Te-rich glasses mostly read high. It followed the changes among bulk Ge–Ga–Se glasses, but among like tellurides it did worse than assuming none. Other temperatures are unchecked, and many such glasses soften or crystallise below 600 K.", "cautions": ["Some of these results are doubtful; see the notes after them."], "at_300_k_w_per_m_k": 0.14, "along_x_y_and_z_at_300_k_w_per_m_k": [0.117, 0.155, 0.148], "by_temperature_w_per_m_k": {"100 K": 0.129, "150 K": 0.135, "200 K": 0.138, "250 K": 0.139, "300 K": 0.14, "400 K": 0.141, "500 K": 0.141, "600 K": 0.142}, "notes_on_the_results": {"cautions": ["In this cell, some interpolated modes away from Γ are imaginary, and are left out."]}}, "dielectric_response": {"method": "Perturbation theory in r²SCAN+rVV10 by our DFT code, on one shifted k-point, with the ions' part from the harmonic modes at Γ. One soft mode can dominate that part in a cell.", "known_error": "These weren't checked against measurements, and defect levels in a quenched cell's gap can inflate them. In 99 chalcogenide cells the electronic constant was a median 6% above that of a method in VASP, and the static one 9%.", "electronic_dielectric_constant": 5.76, "static_dielectric_constant": 6.93, "mean_born_charges_e": {"P": 2.07, "S": -0.3, "Se": 0.02}}, "run_times": ["r²SCAN+rVV10 relaxation, perturbation theory with a field and Allen–Feldman sums in our DFT code (101 atoms): 1,070 s on 16 vCPUs (AMD EPYC)."]}